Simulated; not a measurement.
{"formula": "Ho2ReB6", "space_group": "Pbam", "property": "plasma frequency and Fermi velocity", "method": {"name": "r²SCAN", "program": "Our DFT code and BoltzTraP2 26.3.1", "known_error": "In our tests on 28 metals, its plasma frequencies missed the measured ones by 13% in the median and were mostly too high, most of all in the magnets Fe and FeSn, at 1.7 and 2.6 times the measured."}, "notes": ["BoltzTraP2 interpolated the bands from 650 irreducible k-points. The sums over the Fermi surface are at 300 K, without spin–orbit coupling. The plasma frequency is Drude's, unscreened. All electrons are taken to have one mean free path λ, which isn't calculated. Correlations that make electrons heavier are left out.", "The remaining notes are on the crystal's structure and ground state.", "Ho is calculated as trivalent, with its 4f electrons held in the core, so their moment and levels are left out. Its PAW file is pslibrary's, regenerated with an added f projector that was set by agreement with VASP.", "The ground state's values with spin–orbit coupling are our DFT code's without it, plus the changes that VASP finds in r²SCAN, since our DFT code can't add it with our PAW files that hold 4f electrons in the core."], "values": {"plasma_frequency_eV": 2.35, "rms_fermi_velocity_1e5_m_per_s": 3.54, "resistivity_times_mean_free_path_1e-16_ohm_m2": 34.5, "lowest_plasma_frequency_eV": 1.29, "highest_plasma_frequency_eV": 3.37, "resistivity_times_mean_free_path_along_best_axis_1e-16_ohm_m2": 17.0, "resistivity_times_mean_free_path_along_worst_axis_1e-16_ohm_m2": 115}, "structure": {"cell": {"a": 9.133, "b": 11.5, "c": 3.661}, "sites": [["Ho", "4g", 0.0574, 0.1303, 0], ["Ho", "4g", 0.1765, 0.414, 0], ["Re", "4g", 0.1383, 0.6792, 0], ["B", "4h", 0.0179, 0.2882, 0.5], ["B", "4h", 0.0531, 0.5671, 0.5], ["B", "4h", 0.1, 0.972, 0.5], ["B", "4h", 0.1306, 0.8144, 0.5], ["B", "4h", 0.2084, 0.2349, 0.5], ["B", "4h", 0.2489, 0.5815, 0.5]], "relaxed_in": "r²SCAN", "starting_structure": "a calculated one from the Materials Project"}, "ground_state": {"method": "r²SCAN", "program": "our DFT code", "energy_above_hull_meV_per_atom": 0, "magnetic_order_without_4f_moments": "none"}, "notes_on_the_results": {"notes": ["The plasma frequency is 3.37 eV along c, 1.88 along a and 1.29 along b, with a root mean square of 2.35. On their own k-mesh, these sums have 0.18 states per eV and atom at the Fermi level.", "The resistivity times λ is 17.0 × 10⁻¹⁶ Ω m² along c, 51.9 along a and 115 along b, with a harmonic mean of 34.5."]}, "run_times": {"this_property": ["Our DFT code, r²SCAN single point with band energies, 7 runs (36 atoms, 144 k-points): from 14 s (bands at 46 k-points) to 58 s (bands at 320 k-points) on 16 vCPUs (AMD EPYC), summing to 4.6 min.", "BoltzTraP2, band interpolation and Boltzmann transport, 4 runs (36 atoms, 8 bands): from 3 s (46 irreducible k-points) to 4 s (650 irreducible k-points) on 4 vCPUs (Intel Xeon), summing to 14 s.", "Together these used 75 vCPU-minutes."]}}